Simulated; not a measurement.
{"film": "amorphous In–Sb oxide (In:Sb = 5:1)", "defect": "one H in an oxygen vacancy", "series": "Single H atoms in oxygen vacancies in amorphous In–Sb oxide (In:Sb = 5:1), from site to site", "method": "Plane-wave PAW DFT in our DFT code, at the one k-point (¼, ¼, ¼) and at the film's own fixed lattice. r²SCAN found the structures, with the middle of a smooth cutoff at 330 eV in the searches and then at 540 eV. HSE06, DD-PBE0 and HISS are single points at those structures, at 510 eV. DD-PBE0 has 1/ε∞ = 0.25 of exact exchange, by the film's calculated ε∞, and HISS is a double range-separated hybrid. An even number of electrons was relaxed without spin, and then tested for a lower magnetic state in r²SCAN, but in the hybrids only at saddles with a narrow gap. \"HSE06, relaxed\" is no single point, but has each structure converged again in HSE06. At each charge DFT relaxed starting structures about the site, and for a full shell that stayed there a learned potential proposed more. The lowest form at the site was taken, which needn't be the lowest in the cell. Where hops were searched, it then settled, step by step, into any lower minimum that it reaches with its electrons kept, either over less than 0.2 eV or, if that minimum is no hop away, by a way no higher than its lowest hop. Values are for the settled form unless they say otherwise. Only forms with the H on metal were searched, and a hydroxyl beside trapped electrons may lie lower, as one did by 1.1 eV in r²SCAN in a cell of amorphous SnO₂. Further electrons count as the defect's if a metal within 4.2 Å of the H has a good share of them, so their trap may be a new bond beside it. Some starts at −1 moved metals, an O or the H by 1 to 3 Å to make room for one, and how fast such a form arises is unknown. The learned potential followed up only the first round of those starts, and only where that gave a new or lower form. A formation energy has the Fermi level at the conduction edge, counts O from ½O₂ and H from ½H₂ at rest, and has Kumagai and Oba's correction for a charge's images. A level (q/q′) is the Fermi level at which those charges tie. Levels are counted from the same method's conduction edge in the perfect cell, with its atoms at rest, so a negative one is in the gap and a positive one in the band. That edge is at Γ, from a 2×2×2 mesh. Electrons that spread over more than a quarter of the atoms are the band's, and give no value. Atoms' shares and charges, lengths and harmonic wavenumbers are r²SCAN's. A free energy adds the ideal gas and three modes for each atom that comes or goes, and no other change in the film's vibrations or edges. To see whether the glass itself had relaxed, each full shell's form was undone, with any missing O put back in the best of up to 25 holes. A form one hop away wasn't, and may include such a gain. It's the end of one of the lowest few hops, and others may end lower. A metal counts as bonded to O and to H within 2.65 and 2.45 Å for In and 2.55 and 2.25 Å for Sb. A bond to O is broken or made if it passes that by 0.15 Å on both sides. Coordinates are in Å from the O, the vacant site, the H or the middle of two H.", "film's_making": "The film is modelled by 6 cubic and periodic cells of 160 atoms, with no surface and no hydrogen of their own. They're fully oxidised (In at +3, Sb at +5), so no cation dopes them, and they have no carriers. A learned potential cooled each from a melt, at 30 K/ps from 1,900 to 700 K, at no pressure. Its cations began mixed at random, and cells so small can't show whether they would separate. 4 more of this film's cells were dropped for an O–O bond. r²SCAN relaxed the cells to zero pressure, though a cube keeps a shear stress, mostly of 1 to 2 GPa, and aged them: it put a vacancy (neutral, and +2) or a proton at each O, or a hydride beside each metal atom, relaxed, undid that and relaxed again, and kept forms that were over 0.04 eV lower with no O–O or metal–metal bond. A wider search can still find lower ones. A sputtered or ALD film isn't made so, and its structure may differ.", "known_errors": "A random sample of defects was repeated, across some tens of amorphous oxides of In or Sn with various other cations. At the same structures, 34 r²SCAN levels differed in VASP by 0.03 eV, and 70 formation energies by 0.05 (root mean squares; 2 and 4% of the gap). From each method's conduction edge, 136 levels lay on average 0.53 eV higher in r²SCAN than in the RPA with G₀W₀'s edge, and 0.38 higher in HSE06 (20 and 14% of G₀W₀'s gap). DD-PBE0's and HISS's differed from the RPA's by 2 and 4% of it (root mean squares), though their gaps are 19 and 23% wider. None of those was a one-electron level, or that of a hydroxyl's own search. The following tests are of the same methods in amorphous In–Ga–Zn oxides, and not in this film. At 34 sites r²SCAN's search was repeated with twice the effort and another seed. Of their 60 forms, 49 kept their energy within 0.05 eV. Seven came out lower, by up to 0.4 eV (about 30% of r²SCAN's gap), and four higher, by up to 0.75. Forms in five compositions were relaxed again in cells eight times as large, in r²SCAN at the lower cutoff and with no new search. Some bare vacancies then gave their electrons to the band, and fell by 0.4 to 1.5 eV (30% of r²SCAN's gap or more), so the small cell can hold forms that a film wouldn't. They were all three neutral ones whose filled level lay within 0.3 eV of the conduction edge, three of 13 from there to 0.7, and seven of nine at +1 within 0.6, but none of 13 deeper forms. With electrons kept at the defect, 39 levels moved by 0.05 eV (root mean square; 4% of that gap), and 81 formation energies by 0.06, but 20 others, in which more than five atoms move over 0.5 Å, by 0.18 (15%). Those tests were made before starts that rearrange the film were added at −1. With about twice the starts, that form's energy then stayed within 0.05 eV at 11 of 16 sites, fell at two, by up to 0.7 eV (about half of r²SCAN's gap), and rose at three, by up to 0.5. In cells eight times as large, 20 forms with two electrons trapped beside one H were relaxed again too. Five of the nine whose filled level lay over r²SCAN's conduction edge or within 0.3 eV of it gave them to the band, but none of 11 deeper ones. With their electrons kept, their levels moved by 0.05 eV (root mean square; 3% of r²SCAN's gap).", "lab_check": "Nothing that this method gives for defects in this film has been checked against measurements. Against six measured amorphous oxides with Sn or Mg, HSE06's gaps were on average 31% too narrow, and HISS's and DD-PBE0's 12 and 15% off (root mean squares). What follows is of the same method in oxides of In, Ga and Zn alone. We found no measured thermodynamic level or formation energy of this defect in an amorphous film, so those and their trends with composition are unchecked. In crystalline ZnO, r²SCAN makes H on an O site a shallow donor, as is observed. Five of hydrogen's harmonic wavenumbers in crystalline ZnO and In₂O₃ were 5.3% from measured ones in r²SCAN (root mean square, with the stretches' anharmonicity taken out), which just misses our bar of 5%. This defect's two were 8% low and 5% high. HSE06's gap of amorphous InGaZnO₄ is 21% under measured ones, and DD-PBE0's and HISS's are 8 to 9% over.", "cell": {"atoms": "In50 Sb10 O100", "side_Å": 12.85, "film's_density_g/cm³": 6.74}, "site": "cell 1, site 154 (In4), an O that was chosen at random, apart from its cell's others", "that_O_in_the_perfect_film": {"its_metals_(and_how_many_O_each_has)": "In at 2.13 Å (6 O), In at 2.15 Å (6 O), In at 2.23 Å (5 O), In at 2.24 Å (6 O)", "Bader_charge_e": -1.28, "electron's_potential_energy_over_the_mean_at_O_eV": 0.0, "atoms_within_3.5_Å_xyz": "O 0.00 0.00 0.00; In -0.14 -1.76 -1.18; In 1.96 -0.45 0.77; In -0.66 1.60 -1.41; In -1.62 0.54 1.45; O -2.31 1.46 -0.25; O 1.35 2.25 -1.16; O -2.22 -1.82 -0.37; O 1.83 -2.31 -0.19; O 1.27 -0.82 -2.58; O -0.10 0.73 2.94; O 2.49 1.47 1.56; O 0.02 3.06 1.24; O -1.93 -1.46 2.34; O 1.40 -1.57 2.66"}, "cell's_gap_eV": {"r²SCAN": 1.18, "HSE06": 2.13, "DD-PBE0": 2.82, "HISS": 3.06, "HSE06, relaxed": 2.23}, "calculated_static_permittivity_in_the_correction": 16.4, "charges": [{"charge": "+1", "starting_structures": "28", "hydrogen_is": "H on metal", "hydrogen": [{"nearest_O_Å": 2.731, "its_metals": "In at 2.00 Å (5 O), In at 2.07 Å (5 O)", "Bader_charge_e": -0.5}], "from_the_chosen_site_Å": 0.27, "film's_change": {"furthest_move": "In by 0.24 Å"}, "atoms_within_3.5_Å_xyz": "H 0.00 0.00 0.00; In -0.29 -1.57 -1.21; In 1.89 -0.35 0.77; In -0.97 1.87 -1.55; In -1.95 0.74 1.61; O 1.65 -2.17 -0.23; O -2.33 -1.56 -0.34; O 1.05 2.34 -1.17; O -2.41 1.48 -0.25; O 1.08 -0.61 -2.60; O -0.31 0.91 2.91; O 2.27 1.61 1.52; O 1.26 -1.41 2.64; O 3.23 0.22 -0.88; O -2.04 -1.29 2.35; O -0.51 -3.23 0.93; O -0.21 3.22 1.23", "H's_wavenumbers_cm⁻¹": [1031, 913, 652], "formation_energy_eV": {"r²SCAN": 3.05, "HSE06": 2.99, "DD-PBE0": 3.3, "HISS": 3.65, "HSE06, relaxed": 3.03}, "of_which_the_images'_correction_in_r²SCAN_eV": 0.09, "to_add_for_a_free_energy_eV": {"for its H, against 0.05 bar of H₂": {"250 °C": 0.4}, "note": "Those two gases can't be in equilibrium together. In H₂, water sets a far lower potential for O, which wasn't calculated."}}, {"charge": "0", "starting_structures": "3, of which 2 gave electrons to the conduction band", "hydrogen_is": "H on metal", "hydrogen": [{"nearest_O_Å": 2.707, "its_metals": "In at 1.75 Å (4 O), In at 1.88 Å (5 O)", "Bader_charge_e": -0.42}], "trapped_electrons": {"of_the_highest_filled_level": "Sb with 4 O has 26% (and gains 0.77 e)"}, "from_the_chosen_site_Å": 1.21, "film's_change": {"furthest_move": "O by 1.68 Å", "move_over_0.5_Å": "29 O, 14 In and 2 Sb", "bonds_broken": "19 In–O and 2 Sb–O", "bonds_made": "25 In–O and 1 Sb–O"}, "trapped_electrons'_Kohn–Sham_level_eV": {"r²SCAN": -0.77, "HSE06": -1.53, "DD-PBE0": -2.2, "HISS": -2.33, "HSE06, relaxed": -1.46}, "formation_energy_eV": {"r²SCAN": 5.11, "HSE06": 5.19, "DD-PBE0": 5.19, "HISS": 5.74, "HSE06, relaxed": 5.17}}, {"charge": "−1", "starting_structures": "74, of which 53 gave electrons to the conduction band and 5 trapped their charge elsewhere in the film", "hydrogen_is": "H on metal", "hydrogen": [{"nearest_O_Å": 2.669, "its_metals": "In at 1.74 Å (4 O), In at 1.88 Å (5 O)", "Bader_charge_e": -0.42}], "trapped_electrons": {"of_the_highest_filled_level": "Sb with 4 O has 25% (and gains 1.13 e)"}, "from_the_chosen_site_Å": 1.01, "film's_change": {"furthest_move": "O by 1.65 Å", "move_over_0.5_Å": "29 O, 14 In and 2 Sb", "bonds_broken": "19 In–O and 2 Sb–O", "bonds_made": "24 In–O and 1 Sb–O"}, "atoms_within_3.5_Å_xyz": "H 0.00 0.00 0.00; In -0.11 1.72 0.29; In 0.47 -1.70 -0.66; O -1.36 -2.21 0.63; O -1.77 1.43 1.52; O 1.74 -1.95 1.01; O 1.83 -0.79 -2.01; O 1.99 2.03 -0.29; O -0.86 -1.41 -2.41; O 0.49 1.44 -3.06; O -0.73 3.27 -0.90", "H's_wavenumbers_cm⁻¹": [1989, 610, 278], "trapped_electrons'_Kohn–Sham_level_eV": {"r²SCAN": -0.5, "HSE06": -1.16, "DD-PBE0": -1.83, "HISS": -1.83, "HSE06, relaxed": -1.22}, "formation_energy_eV": {"r²SCAN": 4.84, "HSE06": 4.68, "DD-PBE0": 4.37, "HISS": 4.81, "HSE06, relaxed": 4.6}, "of_which_the_images'_correction_in_r²SCAN_eV": 0.05, "to_add_for_a_free_energy_eV": {"note": "Those two gases can't be in equilibrium together. In H₂, water sets a far lower potential for O, which wasn't calculated."}}], "level_(+1/−1)_from_the_conduction_edge_eV": {"r²SCAN": 0.9, "HSE06": 0.85, "DD-PBE0": 0.53, "HISS": 0.58, "HSE06, relaxed": 0.79}, "stable_charge_at_the_conduction_edge,_before_any_hop": {"r²SCAN": "+1", "HSE06": "+1", "DD-PBE0": "+1", "HISS": "+1", "HSE06, relaxed": "+1"}, "those_methods_agree_on_it": true, "notes": ["At charge −1, the film doesn't go back once the defect is undone, but in r²SCAN stays 0.09 eV over where it began."], "note_on_the_runs": "A run of rough relaxations has up to four, with the time of all and the steps of the longest.", "run_times": ["rough r²SCAN relaxations of a search, in our DFT code, 40 runs (160 atoms): 67 to 2,349 s each on 4 vCPUs (AMD EPYC, Intel Xeon).", "relaxations with a learned potential, and not DFT, 2 runs (160 atoms): 3 to 6 s each on one shared H100.", "r²SCAN relaxation and single point, in our DFT code, 5 runs (160 atoms): 267 to 589 s each on 8 vCPUs (AMD EPYC, Intel Xeon).", "single points in HSE06, DD-PBE0, HISS, with the search for lower states, in our DFT code, 4 runs (160 atoms): 591 to 4,054 s each on 16 vCPUs (AMD EPYC, Intel Xeon).", "HSE06 relaxation and single point, in our DFT code, 4 runs (160 atoms): 349 to 3,160 s each on 16 vCPUs (AMD EPYC, Intel Xeon).", "r²SCAN force constants by finite differences, in our DFT code, 3 runs (160 atoms): 154 to 446 s each on 8 vCPUs (AMD EPYC, Intel Xeon).", "the molecule O₂ in each method, in our DFT code (2 atoms): 82 s on one H200.", "the molecule H₂ in each method, in our DFT code (2 atoms): 65 s on one H200.", "single points in r²SCAN, HSE06, DD-PBE0, HISS, with the search for lower states, in our DFT code (160 atoms): 2,685 s on 32 vCPUs (AMD EPYC).", "single points in HSE06, with the search for lower states, in our DFT code (160 atoms): 43 s on one H100."]}